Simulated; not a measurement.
{"formula": "Cu4P", "space_group": "I-42m", "property": "orbital make-up of the electronic states", "method": {"name": "r²SCAN, with Löwdin's projections of the states", "program": "our DFT code", "known_error": "In our tests on 61 crystals, our DFT code and VASP agreed within 0.05 eV on a centre and 1 point on a share nine times in ten, but another choice of orbitals often changes a share by 10 to 60% of itself, and typically moves a centre by 0.1 eV, or by 0.3 for an early metal's d and 0.7 for a metal's p."}, "notes": ["Our DFT code projects the states on free atoms' orbitals, made orthogonal by Löwdin's method, and our own script averages over energy, so counts and shares are approximate.", "A shell's centre is the mean energy of the middle 80% of its filled states, over all its element's atoms, and its marks are the means around their 10% and 90% points. Its count includes its share of the bonds, so a formally empty shell has one too.", "Energies are from the Fermi level, and states are counted down to −12 eV, or −17 for P 3p. A shell may have gaps between its marks, so its centre is a mean and needn't be a level. Weight in a distant band can pull a mark far out, and the centre too.", "Densities of states are of both spins, and are converged to about 5%, except beside narrow peaks and in dips. Those at the Fermi level are averaged over about 0.1 eV, so beside a steep edge they take in its tail."], "caution": "Some of these results are doubtful; see the notes after them.", "structure": {"cell": {"a": 4.787, "c": 5.604}, "sites": [["Cu", "8i", 0.1897, 0.1897, 0.3398], ["P", "2a", 0, 0, 0]], "relaxed_in": "r²SCAN", "starting_structure": "a calculated one from the Alexandria database"}, "values": {"filled_shells": {"Cu 3d": {"electrons_per_atom": 9.7, "centre_eV": -3.71, "lower_mark_eV": -5.1, "upper_mark_eV": -2.6}, "P 3p": {"electrons_per_atom": 4.2, "centre_eV": -5.57, "lower_mark_eV": -8.0, "upper_mark_eV": -1.6}}, "states_at_the_fermi_level_per_eV_per_atom": 0.19, "mean_states_per_eV_per_atom_in_ranges_from_the_fermi_level": {"−1.5 to 0 eV": 0.2, "−0.3 to 0 eV": 0.23, "0 to 0.3 eV": 0.21, "0 to 1.5 eV": 0.3}, "shares_at_the_fermi_level_percent": {"Cu 3d": 22, "P 3p": 14, "the rest": 65}, "states_at_the_fermi_level_per_eV_per_atom_of_its_element": {"Cu 3d": 0.05, "P 3p": 0.13}}, "ground_state": {"method": "r²SCAN", "program": "our DFT code", "energy_above_hull_meV_per_atom": 86, "magnetic_order": "none"}, "notes_on_the_results": {"notes": ["Within 1.5 eV of the Fermi level the density of states, per eV and atom and averaged over about 0.1 eV, is highest (0.38) at the lower end of that range. Within 1.5 eV of the Fermi level it is lowest (0.11) at −0.75 eV.", "The rest of the states lies in shells that aren't named, such as most elements' outer s, or in no orbital, as between the atoms. At the Fermi level it is so large that the named shells are a poor description. Most metals' empty p shells aren't projected on, so their neighbours' counts and shares take in part of that weight."]}, "run_times": {"this_property": ["Our DFT code, r²SCAN single point with density of states (5 atoms, 11×11×11 k-mesh, 19×19×19 k-mesh for the density of states): 70 s on 4 vCPUs (AMD EPYC)."]}}